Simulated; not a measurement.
{"formula": "Co2VO3(PO4)", "space_group": "Cm", "property": "refractive index and optical absorption", "method": {"name": "r²SCAN+U by independent particles, moved to HSE06's gap, without excitons, local fields, phonons or spin–orbit coupling", "program": "dft", "known_error": "We have no test on magnets, and in our tests on 54 other crystals with direct gaps over 1.2 eV, it missed the refractive index measured below the gap by 3% on average."}, "notes": ["In a magnet one shift for all transitions is crude, and those within an ion's own shell, which colour many such crystals, are missing.", "The onsets share the error of HSE06's gap. In our tests on 44 magnetic insulators of 3d metals, HSE06 missed the measured gap, mostly an edge of absorption, by 0.7 eV on average, and was usually too wide.", "Coordinates of k are in the reciprocal axes of the conventional cell.", "The remaining notes are on the crystal's structure and ground state.", "In our tests on oxides, the gap in r²SCAN with a U missed measured ones by 0.5 eV on average, and was about as often too wide as too narrow.", "r²SCAN+U can choose the wrong magnetic order, or give one to a crystal that really has none."], "caution": "The crystal's structure or ground state is in some doubt; see the notes after the results.", "values": {"refractive_index_at_long_wavelengths": 2.05, "electronic_permittivity": 4.2, "refractive_index_at_589_nm": 2.14, "refractive_index_at_589_nm_by_polarisation": {"at 5° from a": 2.06, "along b": 2.18, "nearly perpendicular to the ab plane": 2.2}, "birefringence_at_long_wavelengths": 0.115, "birefringence_at_589_nm": 0.14, "abbe_number": 13, "onset_of_direct_absorption_at_1_per_μm_eV": 3.24, "onset_above_band_gap_eV": 0.14, "onset_of_direct_absorption_at_10_per_μm_eV": 3.42, "direct_absorption_at_589_nm_per_μm": 0, "efficiency_of_an_ideal_solar_cell_0.5_μm_thick_by_direct_absorption_percent": 2.4}, "structure": {"cell": {"a": 6.364, "b": 8.432, "c": 4.773, "beta": 102.69}, "sites": [["Co", "4b", 0, 0.1906, 0], ["V", "2a", 0.2526, 0, 0.5962], ["P", "2a", 0.722, 0, 0.4071], ["O", "2a", 0.1181, 0, 0.2426], ["O", "2a", 0.5227, 0, 0.5426], ["O", "2a", 0.9134, 0, 0.6725], ["O", "4b", 0.2224, 0.3501, 0.2265], ["O", "4b", 0.2575, 0.171, 0.7883]], "relaxed_in": "r²SCAN+U (U = 2.3 eV on Co and 1 eV on V)", "starting_structure": "a calculated one from the Open Quantum Materials Database"}, "ground_state": {"method": "r²SCAN+U", "program": "dft", "energy_above_hull_meV_per_atom": 9, "magnetic_order": "ferromagnetic", "kind_of_order_is_decided_in_this_method": false}, "notes_on_the_results": {"notes": ["Every transition is moved up by 0.88 eV, which makes the least direct gap 3.22 eV, as in HSE06. The band gap in HSE06 is 3.11 eV, and without a phonon or the flip of a spin nothing is absorbed between the two.", "The transition across r²SCAN+U's least direct gap, at the zone-boundary point k = (0, 0, 0.5), is weak: its Kane energy 2|p|²/m is 0.23 eV, as a mean over polarisations. No transition at that point up to 3.0 eV higher has a mean Kane energy of 1 eV.", "Some polarisation reaches 1 per μm at 3.22 eV, and at 3.31 eV all of them do, a spread of 0.09 eV. The first polarisation lies perpendicular to the ab plane and the last at 3° from a, 89° apart.", "Up to 10 eV, the mean ε₂, smoothed, has peaks of 2.8 at 3.7 eV, 3.1 at 4.9 eV, 3.5 at 5.7 eV and 3.5 at 7.2 eV.", "Sunlight (AM1.5G) offers 1.3 mA/cm² above the band gap of 3.11 eV, of which a film 500 nm thick on a mirror, with no reflection at its front, absorbs 1.0 by direct transitions. With only the radiative loss of a perfect absorber with that gap, a film's efficiency would be 2.4%.", "The remaining notes are on the crystal's structure and ground state.", "The magnetic order is undecided, since the lowest states are too close to rank with confidence."]}, "run_times": {"this_property": ["HSE06 single point with band energies (11 atoms, 75 k-points, bands at 9 k-points, spin-polarised): 67 s on 16 vCPUs (AMD EPYC).", "r²SCAN+U single point with independent-particle optics, 2 runs (11 atoms, 360 k-points, spin-polarised): 87 s (1 k-point for the optics, 31 empty bands) and 5.2 min (45 empty bands) on 16 vCPUs (AMD EPYC).", "Together these used 2.1 vCPU-hours."]}}